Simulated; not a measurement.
{"title": "F₂ breaking its F–F bond, on bare amorphous HfO₂", "sort": "an etchant's dissociation", "process": "chemical etching, by neutral molecules or atoms in a vacuum, with no ions, light or solvent", "equation": "the surface + F₂(g) → 2 F (together on 1 Hf), with the surface's Hf24–O81 and O51–O81 formed, and O81–Hf84 parted", "notation": "A star marks an atom that is bound to the rest of the solid, a dot a dangling bond, and (g) one molecule or atom in the gas.", "surface": "bare amorphous HfO₂.", "molecules": ["F₂, fluorine"], "series": [{"series": "A molecule breaks one of its bonds on a bare surface (the surface: bare amorphous HfO₂)", "what_changes": "the etchant", "here": "F₂"}, {"series": "A molecule breaks one of its bonds on a bare surface (the etchant: F₂)", "what_changes": "the surface and its site", "here": "bare amorphous HfO₂"}], "method": {"slab": "The slab was cut from a glass that the learned potential PET-MAD-S 1.6 quenched from the melt, and that r²SCAN+rVV10 relaxed to zero stress. Its lower part is held, and carries three split water molecules. That potential placed the water, and annealed the slab, and r²SCAN+rVV10 then chose among several forms. For this record DFT relaxed all but the 49 held atoms of the slab's 93 (Hf₂₈H₆O₅₉), in a periodic cell of 11.05 by 10.82 Å at 92° (1.19 nm²) that is 27.5 Å high.", "dft": "Plane-wave PAW DFT, with a cutoff of 570 eV (around which the plane waves fade out), the Γ point alone, Gaussian smearing of 0.01 eV and a dipole correction. Each gas is one molecule in a box, at the same cutoff. Structures were converged on r²SCAN+rVV10's own forces, to 0.03 eV/Å unless a doubt says otherwise, by our optimiser, in which a learned potential only chooses the next point. Each energy is then a single point with a search for lower electronic states, magnetic ones included. The values in HSE06-D3(BJ), rev-vdW-DF2, RPBE and ωB97M-V are such single points on r²SCAN+rVV10's structures, and not those methods' own minima or saddles. RPBE has no dispersion term, so can put a state that dispersion binds, as it does a large adsorbed molecule, far too high.", "search": "Paths were searched with the potential PET-MAD (PET-MAD-S 1.6, learned from r²SCAN without spin), with D3(BJ) added. From 16 choices of reacting atoms it relaxed 80 poses with the bonds half made, tried to climb from 16 of them to saddles, and drove the bonds from 10 other starts, and found 9 paths, repeats included. One of the lowest paths was then tried in DFT. A lower path, or another reaction altogether, may exist. Any barrier between the gas and the path's start wasn't searched for in DFT. Beside those counts, a second search from 40 new starts, with another learned potential, offered DFT no further path. The lowest product was sought from poses of the whole gas, and then by 643 relaxations in another learned potential, with the fragments set down at random sites or as in like cases' products. DFT relaxed 7 of the forms that those searches gave. The times that are listed leave out those searches' runs on the potentials.", "zero_point_terms": "They are harmonic, from the vibrations of 10 atoms at and around the reacting bonds, with all the others held."}, "known_errors": ["This sort of step hasn't been checked against measurements. Where 17 saddles from the same search were set against experiments, mostly for small molecules on silicon and metals, r²SCAN+rVV10's energy from the gas was off by 0.38 eV on average (70% of their mean size), and too low in 16.", "In a random 44 steps with a whole barrier, a harder search from another seed moved that by a mean 0.04 eV (3%), and lowered no highest saddle by over 0.05 eV, but in two it found only a barrier 0.3 or 0.5 eV (5 or 48%) higher. Of eight with a partial or stray path, it lowered one by 1.05 eV (75% of those barriers' mean). Of 11 with no barrier, it gave a saddle in one. ", "Energies are electronic ones, extrapolated to no smearing, with no zero-point, thermal or entropy terms and no spin–orbit coupling. They hold for this slab and coverage, and the slab's size wasn't varied for this case."], "doubts": ["This is one patch of 1.2 nm² of one glass, whose sites differ from each other and from other patches'.", "Some of these results are doubtful; see the notes after them."], "reacting_bonds": {"mechanism_searched": "One F–F bond parts. The halves were drawn towards open atoms of the surface, but are free to end anywhere, or to part further.", "site_and_mechanism": "with F drawn to Hf and F to O", "bonds_to_break": ["F94–F95"], "pairs_that_the_search_drew_together": ["Hf84–F94", "O78–F95"]}, "outcome": "No barrier was found along this path. DFT followed it downhill to the reacted state. It starts 0.08 eV below the reactants apart, with the gas's nearest atom 3.6 Å from one of the surface's. The lowest product found with no halogen in an anion's site and no new bond between anions is 2 F (each on 1 Hf), which leaves two unpaired electrons on the surface's anions. DFT also met a lower product, in which F94 has taken O72's site and the surface's O72 and O81 have bonded, for a reaction energy of -5.45 eV in r²SCAN+rVV10.", "values": [{"quantity": "barrier from the path's start to its end", "definition": "No saddle was found, in r²SCAN+rVV10. The other methods didn't test that.", "eV": {"r²SCAN+rVV10": 0.0}}, {"quantity": "reaction energy, with further reactions", "definition": "The energy of the path's end less that of the reactants apart. It's negative where the step releases energy. The product is the minimum in which this path ends, and may not be the lowest. It includes changes that the search didn't ask for (in the path's end, O51–O81 formed).", "eV": {"r²SCAN+rVV10": -3.97, "HSE06-D3(BJ)": -3.7, "rev-vdW-DF2": -3.62, "RPBE": -3.01, "ωB97M-V": -3.65}, "agreement": "The slab's 4 methods with dispersion agree on the sign, and span 0.35 eV, or 9% of r²SCAN+rVV10's value. RPBE, without dispersion, has the same sign as r²SCAN+rVV10.", "zero_point_term_to_add_eV": {"r²SCAN+rVV10": 0.08}}, {"quantity": "reaction energy to the lowest product found", "definition": "The energy of the same bond's splitting, to the lowest product of a separate search over sites and conformers, which a learned potential proposed and DFT relaxed. No path to that product was calculated. This case's series take this value. In it F94 is bonded to Hf79; F95 is bonded to Hf84.", "eV": {"r²SCAN+rVV10": -4.82, "HSE06-D3(BJ)": -4.36, "rev-vdW-DF2": -4.28, "RPBE": -3.73}, "agreement": "The slab's 3 methods with dispersion agree on the sign, and span 0.54 eV, or 11% of r²SCAN+rVV10's value. RPBE, without dispersion, has the same sign as r²SCAN+rVV10."}], "states": {"about": "All of these are r²SCAN+rVV10's, unless a key names another method. An atom's number is its place in the cell, and a bonded neighbour is any atom within about 1.3 times the sum of the covalent radii, which at a saddle can be a mere contact. Energies count from the surface before the step, with any arriving gas far away. A slab's gap and edges are those of the whole thin slab at its k-points, surface states and underside included, so they aren't the material's own. Where a molecule has no bound empty level, its LUMO is a state of its box. The dipole is the whole cell's, and is positive where its positive end is on top.", "in_order": [{"state": "the surface before the step", "is": "a minimum", "bonded_neighbours_Å": {"O78": "Hf62 2.02, Hf79 2.09, Hf84 2.22", "Hf84": "O68 2.01, O83 2.01, O54 2.02, O81 2.06, O78 2.22"}, "bader_charges_e": {"O78": -1.35, "Hf84": 2.67}, "gap_eV": {"r²SCAN+rVV10": 4.29, "HSE06-D3(BJ)": 5.35}, "band_edges_from_the_vacuum_eV": {"r²SCAN+rVV10": {"highest_filled": -7.09, "lowest_empty": -2.8}, "HSE06-D3(BJ)": {"highest_filled": -7.79, "lowest_empty": -2.43}}, "dipole_e_Å": -0.37}, {"state": "the arriving gas", "is": "a molecule of F₂", "lengths_Å": {"F94–F95": 1.4}, "bonded_neighbours_Å": {"F94": "F95 1.40", "F95": "F94 1.40"}, "bader_charges_e": {"F94": 0.0, "F95": 0.0}, "homo_lumo_gap_eV": {"r²SCAN+rVV10": 4.73, "HSE06-D3(BJ)": 7.19}}, {"state": "the path's start", "is": "no minimum, but the point from which DFT's free relaxation began, as the potential's search placed it", "energy_eV": -0.08, "lengths_Å": {"F94–F95": 1.4, "Hf84–F94": 4.4, "O78–F95": 3.61}}, {"state": "the path's end", "is": "a minimum", "energy_eV": -3.97, "lengths_Å": {"F94–F95": 2.65, "Hf84–F94": 1.9, "O78–F95": 3.14}, "bonded_neighbours_Å": {"O78": "Hf79 2.05, Hf62 2.05, Hf84 2.20", "Hf84": "F94 1.90, F95 2.00, O83 2.06, O68 2.13, O78 2.20, O54 2.29", "F94": "Hf84 1.90", "F95": "Hf84 2.00"}, "bader_charges_e": {"O78": -1.34, "Hf84": 2.75, "F94": -0.7, "F95": -0.75, "sum over the atoms from the gas": -1.44}, "gap_eV": {"r²SCAN+rVV10": 3.86, "HSE06-D3(BJ)": 5.39}, "dipole_e_Å": -0.73, "other_bonds_since_the_reactants": "Hf24–O81, O51–O81 and Hf84–F95 formed, and O81–Hf84 parted"}]}, "structures": {"about": "Positions in Å of the reacting groups and the atoms that hold them, with the vacuum along +z. The minima and saddles are r²SCAN+rVV10's. The slab is periodic in its plane, so two bonded atoms may be printed a cell apart.", "the path's start": "O54 0.50 6.81 13.90; Hf62 -0.73 5.11 14.58; O68 3.05 8.14 14.27; O78 0.86 4.96 15.83; Hf79 1.89 3.31 15.05; O81 3.36 5.32 15.57; O83 0.99 8.45 15.94; Hf84 1.97 6.80 15.30; F94 0.37 5.90 19.30; F95 1.74 6.13 19.13", "the path's end": "O54 0.47 6.87 13.95; Hf62 -0.63 5.19 14.59; O68 3.00 8.21 14.25; O78 1.06 4.94 15.73; Hf79 1.76 3.16 14.98; O81 3.59 4.21 15.07; O83 0.96 8.67 15.84; Hf84 2.02 6.92 15.64; F94 1.96 6.89 17.54; F95 3.90 6.29 15.84"}, "notes_on_the_results": {"doubts": ["By the path's end, O51–O81 formed too. The search didn't ask for that, and the energies include it."]}, "run_times": ["search for the step's paths with the learned potential PET-MAD and D3(BJ) (95 atoms): 3,226 s on 16 vCPUs (AMD EPYC).", "starts for a second search with the learned potential PET-MAD and D3(BJ) (95 atoms): 470 s on 8 vCPUs (AMD EPYC).", "searches for saddles and their ends with a learned potential, and not DFT (95 atoms): 91 s on one shared H100.", "r²SCAN+rVV10 relaxation, with the learned potential PET-MAD choosing the steps, 11 runs (93 to 95 atoms): 53 to 1,087 s each on 16 vCPUs (AMD EPYC 9755, Intel Xeon, Intel Xeon 6975P-C, Intel Xeon Platinum 8488C).", "r²SCAN+rVV10 single point, with a search for lower electronic states, 13 runs (93 to 95 atoms): 117 to 1,372 s each on 16 vCPUs (AMD EPYC, AMD EPYC 9755, Intel Xeon, Intel Xeon 6975P-C).", "r²SCAN+rVV10 relaxation of a molecule in the DFT code, with the learned potential PET-MAD choosing the steps (2 atoms): 16 s on 8 vCPUs (AMD EPYC).", "r²SCAN+rVV10 single point of a molecule in the DFT code, with a search for lower electronic states (2 atoms): 18 s on 8 vCPUs (AMD EPYC).", "r²SCAN+rVV10 search for saddles and their ends in the DFT code, with the learned potential PET-MAD choosing the steps (95 atoms): 733 s on 16 vCPUs (AMD EPYC 9755).", "rev-vdW-DF2 single point, with a search for lower electronic states, 3 runs (93 to 95 atoms): 67 to 286 s each on 16 vCPUs (AMD EPYC, Intel Xeon, Intel Xeon 6975P-C).", "RPBE single point, with a search for lower electronic states, 3 runs (93 to 95 atoms): 48 to 295 s each on 16 vCPUs (AMD EPYC, Intel Xeon, Intel Xeon Platinum 8488C).", "HSE06-D3(BJ) single point, with a search for lower electronic states (95 atoms): 21 s on one H100.", "rev-vdW-DF2 single point of a molecule in the DFT code, with a search for lower electronic states (2 atoms): 8 s on 8 vCPUs (AMD EPYC).", "RPBE single point of a molecule in the DFT code, with a search for lower electronic states (2 atoms): 5 s on 8 vCPUs (AMD EPYC).", "HSE06-D3(BJ) single point of a molecule in the DFT code, with a search for lower electronic states (2 atoms): 14 s on 8 vCPUs (AMD EPYC).", "ωB97M-V single point of a molecule in the DFT code, with a search for lower electronic states (2 atoms): 33 s on 8 vCPUs (AMD EPYC).", "HSE06-D3(BJ) single point, with a search for lower electronic states, 2 runs (93 to 95 atoms): 589 to 1,433 s each on 16 vCPUs (Intel Xeon).", "ωB97M-V single point, with a search for lower electronic states, 2 runs (93 to 95 atoms): 1,384 to 1,621 s each on 16 vCPUs (AMD EPYC).", "r²SCAN+rVV10 force constants by finite differences in the DFT code, 2 runs (93 to 95 atoms): 427 to 487 s each on 16 vCPUs (AMD EPYC).", "r²SCAN+rVV10 force constants by finite differences in the DFT code (2 atoms): 20 s on 8 vCPUs (AMD EPYC)."]}